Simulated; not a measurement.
{"formula": "UCo3", "space_group": "R-3m", "property": "electric field gradients and quadrupole couplings", "method": {"name": "r²SCAN", "program": "dft", "known_error": "In our tests on 74 crystals, none a known magnet or with a U, 83 quadrupole couplings lay typically 10% from the measured ones, but small ones can be far off, and in four salts with nearly degenerate d orbitals Fe's Mössbauer splittings were mostly 1.6 to 3 times too large."}, "notes": ["The gradients are for atoms at rest. Vzz is the tensor's principal value of largest size. A coupling is the size of eQVzz/h, for the isotope's tabulated quadrupole moment Q (Stone, IAEA, INDC(NDS)-0833, 2021). A site's number counts its element's sites in the structure's order.", "Spin–orbit coupling is left out, which can move the gradients at and beside U. In our tests it moved some heavy elements' by next to nothing, and Bi's in Bi₂Se₃ by over half.", "The gradients are those of the magnetic state, whose order, uneven filling of the orbitals or slight distortion can give a site a gradient or an asymmetry that the structure's symmetry forbids. Where it makes a site's atoms differ, the largest is given. An NQR line leaves out the hyperfine field of that order, which would split it.", "The remaining notes are on the crystal's structure and ground state.", "A real form can lie above another if it is made at high pressure or temperature. DFT can also misrank two forms, as r²SCAN puts rutile above anatase, and hcp Co above bcc.", "r²SCAN puts the magnetic metals Cr, Fe and Co too low in energy beside many of their compounds, so one that has been made can seem unstable, most of all where that element is among its competing phases.", "A partly filled 5f shell has several states in r²SCAN, and a calculation can end in one that is up to 0.1 eV per atom above the lowest, with another gap and another ranking of the magnetic orders. In our tests, r²SCAN's volumes for metals with moments on uranium ran from 4% too small to 7% too large.", "DFT can miss strong correlation in the 5f bands of uranium, so the real states at the Fermi level may be quite different.", "r²SCAN can give a metal moments that are too large, or that the real one lacks, and can choose the wrong order."], "caution": "The crystal's structure or ground state is in some doubt; see the notes after the results.", "values": {"sites": {"U1": {"Vzz_1e21_V_per_m2": null}, "U2": {"Vzz_1e21_V_per_m2": null}, "Co1": {"Vzz_1e21_V_per_m2": -4.82, "asymmetry": 0.0, "Vzz_axis": "along c", "isotope": "59Co", "quadrupole_coupling_size_MHz": 48.9, "highest_NQR_line_MHz": 10.5}, "Co2": {"Vzz_1e21_V_per_m2": -4.22, "asymmetry": 0.0, "Vzz_axis": "along c", "isotope": "59Co", "quadrupole_coupling_size_MHz": 42.8, "highest_NQR_line_MHz": 9.17}, "Co3": {"Vzz_1e21_V_per_m2": -2.98, "asymmetry": 0.16, "Vzz_axis": "at 31° to its shortest bond (to Co)", "isotope": "59Co", "quadrupole_coupling_size_MHz": 30.2, "highest_NQR_line_MHz": 6.46}}}, "structure": {"cell": {"a": 4.775, "c": 25.173}, "sites": [["U", "3a", 0, 0, 0], ["U", "6c", 0, 0, 0.1388], ["Co", "3b", 0, 0, 0.5], ["Co", "6c", 0, 0, 0.3337], ["Co", "18h", 0.1663, 0.8337, 0.415]], "relaxed_in": "r²SCAN", "starting_structure": "a calculated one from the Materials Project"}, "ground_state": {"method": "r²SCAN", "program": "dft", "energy_above_hull_meV_per_atom": 10, "magnetic_order": "ferrimagnetic"}, "notes_on_the_results": {"notes": ["In 10²¹ V/m², Vzz comes out as +8.94 (asymmetry 0.00) at U1 and −19.9 (asymmetry 0.00) at U2. That isn't given as a value, since the f shell may be partly filled, and this calculation can't be relied on for which of its orbitals are filled.", "By Löwdin's projections, Co1's d orbitals hold 7.78 electrons, and dxy + dx²−y² − (dxz + dyz)/2 − dz² is +0.03, with z along the axis of Vzz; Co2's d orbitals hold 7.77 electrons, and dxy + dx²−y² − (dxz + dyz)/2 − dz² is +0.05, with z along the axis of Vzz; Co3's d orbitals hold 7.76 electrons, and dxy + dx²−y² − (dxz + dyz)/2 − dz² is +0.09, with z along the axis of Vzz. These counts move charge from anions to cations, so they compare only between sites with like neighbours, and to about 0.03 electron. A positive imbalance makes Vzz more positive, but uneven p orbitals, which aren't counted, often outweigh it.", "The remaining notes are on the crystal's structure and ground state.", "The crystal lies 10 meV per atom above another structure of this formula, one built by analogy with a form of PaCo₃, in space group Pm-3m.", "The ground state's moments on uranium are the spins alone, without the orbital moments that spin–orbit coupling brings. The real moments on uranium, and their order, may be quite different, and in many such metals they vanish."]}, "run_times": {"this_property": ["r²SCAN single point with electric field gradients, 2 runs (12 atoms, spin-polarised): 54 s (578 k-points) and 84 s (1,323 k-points) on 16 vCPUs (AMD EPYC).", "r²SCAN single point (12 atoms, 578 k-points, spin-polarised): 56 s on 16 vCPUs (AMD EPYC).", "Together these used 52 vCPU-minutes."]}}